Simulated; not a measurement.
{"formula": "C18H16BrNO2", "space_group": "P-1", "property": "spin–orbit splittings at the band edges", "method": {"name": "r²SCAN with spin–orbit coupling", "program": "dft", "known_error": "In our tests on 11 semiconductors with no atom heavier than tellurium, r²SCAN's split-off energies were typically 5% under the measured ones (in Carrier and Wei, arXiv:cond-mat/0403409), while its gaps are usually too narrow, and its spin splittings have had only one test against measurement (Sakano et al., arXiv:1205.3005)."}, "notes": ["The bands, and so the gap, were made self-consistent with spin–orbit coupling, with no atom moved.", "The crystal has an inversion, which with time reversal keeps every level twofold, so no band's spins are split.", "Coordinates of k are in the reciprocal axes of the conventional cell.", "The remaining notes are on the crystal's structure and ground state.", "In a crystal of molecules, the gap in r²SCAN+rVV10 was typically 35 to 45% narrower than by G₀W₀ in our tests."], "structure": {"cell": {"a": 4.597, "b": 11.519, "c": 15.169, "alpha": 67.42, "beta": 83.16, "gamma": 85.88}, "sites": [["C", "2i", 0.0174, 0.4146, 0.2291], ["C", "2i", 0.0191, 0.0339, 0.3434], ["C", "2i", 0.0494, 0.9824, 0.2002], ["C", "2i", 0.1572, 0.1117, 0.7507], ["C", "2i", 0.1386, 0.0573, 0.248], ["C", "2i", 0.1676, 0.0057, 0.1049], ["C", "2i", 0.1842, 0.0575, 0.6111], ["C", "2i", 0.2342, 0.5143, 0.7403], ["C", "2i", 0.2725, 0.1311, 0.6587], ["C", "2i", 0.2956, 0.6133, 0.324], ["C", "2i", 0.3385, 0.1537, 0.1976], ["C", "2i", 0.363, 0.4055, 0.8037], ["C", "2i", 0.3504, 0.5571, 0.6443], ["C", "2i", 0.3549, 0.7162, 0.9506], ["C", "2i", 0.3592, 0.1008, 0.0576], ["C", "2i", 0.4046, 0.6576, 0.228], ["C", "2i", 0.4176, 0.5044, 0.3886], ["C", "2i", 0.444, 0.1772, 0.1036], ["H", "2i", 0.0522, 0.5601, 0.9082], ["H", "2i", 0.0417, 0.6831, 0.7506], ["H", "2i", 0.0881, 0.0908, 0.3796], ["H", "2i", 0.1001, 0.9475, 0.0695], ["H", "2i", 0.1326, 0.5631, 0.0935], ["H", "2i", 0.1142, 0.6621, 0.3488], ["H", "2i", 0.207, 0.4136, 0.2665], ["H", "2i", 0.2262, 0.1677, 0.7876], ["H", "2i", 0.2804, 0.0731, 0.5387], ["H", "2i", 0.2812, 0.3681, 0.8791], ["H", "2i", 0.308, 0.4241, 0.1107], ["H", "2i", 0.3073, 0.7405, 0.1765], ["H", "2i", 0.3315, 0.4667, 0.4634], ["H", "2i", 0.4345, 0.2024, 0.6225], ["H", "2i", 0.413, 0.2094, 0.2338], ["H", "2i", 0.4454, 0.1205, 0.9839], ["O", "2i", 0.2078, 0.7152, 0.0259], ["O", "2i", 0.3521, 0.6295, 0.9177], ["N", "2i", 0.1059, 0.465, 0.1249], ["Br", "2i", 0.1877, 0.7054, 0.553]], "relaxed_in": "r²SCAN+rVV10", "starting_structure": "a measured one from the Crystallography Open Database"}, "values": {"r²SCAN_gap_without_the_coupling_eV": 3.06, "r²SCAN_gap_with_the_coupling_eV": 3.06, "valence_top_at": "near k = (0, 0.33, 0.17)", "conduction_bottom_at": "near k = (0, 0.17, −0.33)", "valence_spin_splitting_meV": 0, "valence_spin_splitting_coefficient_α_eV_Å": 0, "conduction_spin_splitting_meV": 0, "conduction_spin_splitting_coefficient_α_eV_Å": 0}, "ground_state": {"method": "r²SCAN+rVV10", "program": "dft", "energy_above_hull_meV_per_atom": 184, "magnetic_order": "none"}, "notes_on_the_results": {"notes": ["Without the coupling, neither edge is a threefold level that lies clear of the other bands, so no split-off energy is given."]}, "run_times": {"this_property": ["r²SCAN single point, 2 runs (76 atoms): 8 s (16 k-points) and 21 s (60 k-points) on 16 vCPUs (AMD EPYC).", "r²SCAN single point with band energies, 3 runs (76 atoms, 16 k-points): from 10 s (bands at 15 k-points) to 39 s (bands at 95 k-points) on 16 vCPUs (AMD EPYC), summing to 71 s.", "r²SCAN+SOC single point with band energies (76 atoms, 16 k-points, with a search for the band edges over many further k-points): 21 s on 16 vCPUs (AMD EPYC).", "Together these used 32 vCPU-minutes."]}}